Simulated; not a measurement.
{"material": "amorphous Hf₇₆Zr₁₁Si₇Ti₆ oxide", "family": "amorphous high-κ oxides", "design": {"base": "Hf", "second": "Si", "second_percent": 7, "third": "Zr", "third_percent": 11, "fourth": "Ti", "fourth_percent": 6, "nitrogen": 0}, "nominal_atomic_percent": {"Hf": 25.33, "O": 66.67, "Si": 2.33, "Ti": 2.0, "Zr": 3.67}, "method": "One cell of this glass, which learned potentials quenched from the melt and DFT then relaxed. One cell's values scatter about the glass's. Springs kept the hot anions from pairing. So fast a quench leaves more disorder than a real glass has, and the composition may really crystallise or unmix. VASP then calculated the cells in r²SCAN+rVV10 at one k-point, without spin. A cell counts as relaxed if no force is over 0.15 eV/Å. A learned potential proposes how the ions follow a strain or a field, and directions in which it slides are pinned. That can leave one cell's modulus a fifth too high. The moduli are Voigt's averages, an upper bound. Neighbours are counted within 1.32 times the cation's usual distance to its three nearest anions, and their means are over the cations. The mean bond length averages each kind of bond's median. The formation energy is from the elements' crystals and molecules, whose runs had their own cutoff and k-meshes, with no correction. The electrons' responses are plain r²SCAN's. The spectrum is of independent electrons on a finer mesh, with the empty bands raised by HSE06's shift. Tauc's line is fitted where α is 30,000 to 200,000 per cm, and no gap is given where it ends well below the cells' lowest transitions. The index is at 633 nm, from ε∞ in a finite field, with that spectrum's dispersion.", "check_against_measurements": {"summary": "Against measurements on dense films and bulk glasses of oxides and oxynitrides, this method's mean error, and its root-mean-square error in a change, were: density 1% low and 5% (45 cases); Young's modulus 18% low and 21% (29 cases); index 1% high and 3% (34 cases); dielectric constant κ 3% low and 37% (76 cases); Tauc gap 13% low and 23% (31 cases, and 1 with no value). Over amorphous materials of all sorts, they were 1% high and 2% for 50 bond lengths, and 1% high and 13% for 53 coordination numbers. No formation energy or thermal conductivity was compared.", "properties": {"density": {"bar": "met", "least_change_taken_as_resolved": "12%"}, "Young's modulus": {"bar": "missed, with an error in a change of 21% (23% among films), against a bar of 11% and 64% for predicting no change", "least_change_taken_as_resolved": "26%"}, "refractive index": {"bar": "missed, with an error in a change of 4.1% among films, against a bar of 3.5% and 19% for predicting no change", "least_change_taken_as_resolved": "7%"}, "dielectric constant κ": {"bar": "missed, with an error in a change of 37% (45% among films), against a bar of 15% and 90% for predicting no change", "least_change_taken_as_resolved": "57%"}, "Tauc gap": {"bar": "missed, with an error in a change of 23%, against a bar of 9% and 39% for predicting no change", "least_change_taken_as_resolved": "26%"}, "mean bond length": {"bar": "missed, with an error in a change of 2.7% among films, against a bar of 2% and 22% for predicting no change", "least_change_taken_as_resolved": "4%"}, "mean coordination number": {"bar": "missed, with an error in a change of 13% (15% among films), against a bar of 10% and 69% for predicting no change", "least_change_taken_as_resolved": "17%"}}}, "atoms_in_the_cell": {"Hf": 25, "O": 66, "Si": 2, "Ti": 2, "Zr": 4}, "density_g_per_cm3": 8.56, "youngs_modulus_gpa": 136.598, "mean_coordination": 6.364, "mean_bond_length_angstrom": 2.089, "formation_energy_ev_per_atom": -3.651, "static_dielectric_constant": 19.874, "refractive_index": 2.126, "tauc_gap_ev": 4.493, "bulk_modulus_gpa": 124.779, "shear_modulus_gpa": 51.838, "electronic_dielectric_constant": 4.382, "hse06_gap_between_levels_at_gamma_ev": 4.556, "failures": [], "structure_from_the_learned_potential": {"cubic_cell_side_angstrom": 10.574, "positions_angstrom": {"Hf": [[5.869, 8.247, 4.393], [2.149, 4.061, 9.688], [5.317, 4.63, 4.448], [8.835, 4.05, 9.641], [3.74, 10.165, 6.565], [5.403, 1.086, 4.081], [9.043, 8.867, 3.242], [10.385, 2.931, 1.732], [8.142, 8.004, 9.658], [4.904, 1.972, 9.271], [7.938, 9.713, 6.415], [3.776, 6.693, 6.881], [0.233, 2.39, 6.556], [0.068, 0.825, 9.839], [3.339, 3.078, 6.672], [5.649, 8.805, 1.174], [7.395, 6.342, 6.632], [10.25, 5.34, 4.522], [3.241, 9.265, 9.62], [5.152, 3.417, 1.477], [7.204, 2.517, 7.09], [2.483, 2.989, 3.542], [0.472, 5.84, 7.568], [0.404, 6.394, 1.342], [5.971, 5.348, 9.527]], "O": [[7.148, 7.971, 2.627], [0.8, 2.72, 10.476], [6.866, 4.24, 5.819], [9.085, 3.193, 7.805], [5.85, 9.89, 5.646], [2.37, 6.149, 8.228], [9.601, 4.691, 1.083], [7.934, 5.777, 8.855], [1.692, 3.188, 5.297], [7.158, 9.651, 0.04], [2.634, 1.245, 6.834], [6.522, 7.105, 0.092], [7.683, 0.682, 7.627], [2.363, 9.914, 2.321], [4.267, 2.734, 4.815], [1.132, 6.092, 5.635], [4.078, 1.819, 2.509], [1.432, 1.822, 2.301], [6.615, 3.449, 8.873], [8.199, 4.893, 3.59], [1.923, 9.391, 5.886], [1.449, 3.734, 7.676], [2.02, 5.33, 0.69], [7.114, 4.474, 0.583], [4.495, 8.089, 2.799], [5.504, 6.144, 7.776], [10.09, 7.367, 8.558], [7.768, 7.815, 5.238], [3.964, 8.504, 7.841], [6.222, 3.063, 3.198], [9.883, 9.298, 6.602], [4.044, 7.764, 0.232], [6.098, 1.933, 0.412], [0.168, 1.093, 8.031], [5.696, 5.621, 2.556], [0.725, 4.264, 3.032], [0.346, 9.045, 4.114], [3.878, 3.685, 8.574], [6.245, 10.528, 2.567], [7.122, 1.763, 5.13], [5.198, 2.05, 7.175], [4.235, 0.197, 8.657], [1.901, 0.228, 10.432], [9.229, 10.157, 1.778], [9.295, 5.733, 6.348], [8.33, 10.128, 4.469], [9.58, 3.36, 5.12], [9.085, 7.142, 0.69], [5.787, 6.457, 5.248], [7.453, 8.16, 7.758], [1.538, 9.152, 8.545], [3.805, 4.957, 5.797], [9.014, 1.984, 0.057], [4.488, 4.97, 0.254], [0.063, 4.938, 9.359], [9.729, 9.509, 9.73], [1.06, 7.882, 0.149], [3.519, 2.55, 0.152], [1.995, 7.037, 2.669], [9.815, 6.781, 3.088], [8.726, 2.172, 2.655], [3.89, 8.024, 5.284], [3.776, 10.554, 4.486], [0.216, 0.858, 5.292], [4.345, 10.281, 0.604], [3.657, 4.446, 2.843]], "Si": [[0.383, 8.459, 9.368], [0.387, 9.869, 5.578]], "Ti": [[2.908, 0.712, 1.375], [8.038, 3.072, 4.13]], "Zr": [[7.757, 5.955, 1.89], [2.491, 8.732, 3.871], [3.68, 6.315, 1.705], [7.703, 0.741, 1.224]]}}, "structure_relaxed_by_dft": {"cubic_cell_side_angstrom": 10.539, "positions_angstrom": {"Hf": [[5.863, 8.243, 4.366], [2.152, 4.042, 9.671], [5.314, 4.618, 4.431], [8.806, 4.037, 9.628], [3.699, 10.162, 6.567], [5.4, 1.076, 4.091], [9.026, 8.83, 3.211], [10.363, 2.914, 1.734], [8.116, 7.977, 9.611], [4.882, 1.944, 9.249], [7.892, 9.692, 6.401], [3.747, 6.694, 6.839], [0.276, 2.361, 6.544], [0.045, 0.813, 9.825], [3.347, 3.087, 6.654], [5.634, 8.766, 1.157], [7.369, 6.316, 6.606], [10.248, 5.327, 4.505], [3.192, 9.199, 9.599], [5.152, 3.401, 1.484], [7.189, 2.514, 7.088], [2.488, 2.963, 3.537], [0.474, 5.8, 7.549], [0.406, 6.377, 1.299], [5.937, 5.336, 9.488]], "O": [[7.133, 7.941, 2.607], [0.786, 2.715, 10.445], [6.843, 4.231, 5.825], [9.071, 3.19, 7.788], [5.825, 9.892, 5.625], [2.362, 6.152, 8.208], [9.561, 4.672, 1.107], [7.897, 5.758, 8.806], [1.698, 3.213, 5.286], [7.136, 9.624, 0.043], [2.547, 1.278, 6.803], [6.507, 7.074, 0.093], [7.644, 0.68, 7.646], [2.36, 9.87, 2.304], [4.27, 2.731, 4.803], [1.162, 6.097, 5.615], [4.076, 1.803, 2.502], [1.435, 1.801, 2.291], [6.579, 3.433, 8.847], [8.179, 4.877, 3.602], [1.914, 9.36, 5.868], [1.434, 3.744, 7.674], [2.023, 5.305, 0.696], [7.098, 4.458, 0.566], [4.485, 8.044, 2.781], [5.47, 6.133, 7.737], [10.033, 7.336, 8.512], [7.738, 7.794, 5.219], [3.952, 8.484, 7.823], [6.216, 3.034, 3.203], [9.831, 9.267, 6.587], [4.038, 7.71, 0.219], [6.078, 1.915, 0.415], [0.138, 1.068, 8.013], [5.696, 5.575, 2.536], [0.749, 4.24, 3.021], [0.337, 8.998, 4.103], [3.878, 3.674, 8.556], [6.208, 10.47, 2.568], [7.133, 1.757, 5.14], [5.165, 2.013, 7.144], [4.138, 0.207, 8.628], [1.878, 0.22, 10.401], [9.226, 10.13, 1.751], [9.277, 5.718, 6.317], [8.277, 10.08, 4.434], [9.578, 3.348, 5.115], [9.067, 7.13, 0.672], [5.764, 6.443, 5.211], [7.402, 8.144, 7.722], [1.519, 9.147, 8.464], [3.806, 4.945, 5.785], [8.975, 1.988, 0.065], [4.472, 4.933, 0.255], [0.068, 4.968, 9.384], [9.683, 9.47, 9.688], [1.095, 7.863, 0.094], [3.498, 2.531, 0.159], [1.973, 7.01, 2.648], [9.773, 6.746, 3.055], [8.707, 2.158, 2.652], [3.899, 8.033, 5.265], [3.742, 0.015, 4.481], [0.192, 0.849, 5.257], [4.328, 10.235, 0.579], [3.659, 4.423, 2.841]], "Si": [[0.374, 8.438, 9.29], [0.376, 9.829, 5.564]], "Ti": [[2.902, 0.714, 1.361], [8.041, 3.058, 4.132]], "Zr": [[7.749, 5.938, 1.884], [2.48, 8.702, 3.855], [3.667, 6.283, 1.704], [7.674, 0.74, 1.236]]}}, "run_times": ["melt and quench on the learned potential PET-MAD-S 1.6 (with VASP's single points, to correct its pressure), 6 runs (99 to 102 atoms): 6,483 to 7,945 s each on 4 vCPUs (AMD EPYC).", "r²SCAN+rVV10 relaxation in VASP, 6 runs (99 to 102 atoms): 347 to 5,241 s each on 16 vCPUs (AMD EPYC, Intel Xeon).", "r²SCAN response to a field in VASP, 4 runs (99 to 102 atoms): 1,758 to 2,699 s each on 16 vCPUs (AMD EPYC).", "r²SCAN+rVV10 force constants in VASP, 4 runs (99 to 102 atoms): 718 to 1,250 s each on 16 vCPUs (AMD EPYC, Intel Xeon).", "r²SCAN+rVV10 elastic constants in VASP, 6 runs (99 to 102 atoms): 1,167 to 1,850 s each on 16 vCPUs (AMD EPYC, Intel Xeon).", "HSE06 levels in VASP, 4 runs (99 to 102 atoms): 203 to 352 s each on 16 vCPUs (AMD EPYC, Intel Xeon).", "r²SCAN optical spectrum in VASP, 4 runs (99 to 102 atoms): 822 to 1,196 s each on 16 vCPUs (AMD EPYC, Intel Xeon)."]}